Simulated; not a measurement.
{"formula": "Ag8SiS6", "space_group": "Pna2_1", "property": "relaxed structure and ground state", "method": {"name": "PBEsol", "program": "VASP 6.6.1", "in_general": "The crystal is relaxed with density functional theory in VASP, a plane-wave PAW code, using PBEsol, a GGA functional, with spin. DFT starts from a learned potential's guess (PET-MAD or PET-OMat) where that lies near the starting structure, and from the starting structure too where the guess goes far. A few collinear magnetic orders are tried wherever a moment survives, and the relaxation keeps the starting symmetry unless such an order lowers it. All this is at 0 K, for perfectly ordered crystals, without zero-point energy, spin–orbit coupling, a Hubbard U or long-range dispersion forces. VASP gives the energies, forces and stresses, and our own optimiser moves the atoms and the cell, with the stress corrected for the finite cutoff."}, "values": {"volume_Å3_per_atom": 18.88, "density_g_per_cm3": 6.35, "formation_energy_eV_per_atom": -0.204, "band_gap_eV": 0.68, "least_direct_gap_eV": 0.68, "magnetic_order": "none"}, "structure": {"cell": {"a": 14.826, "b": 7.333, "c": 10.417}, "sites": [["Ag", "4a", 0.0118, 0.021, 0], ["Ag", "4a", 0.0621, 0.2366, 0.223], ["Ag", "4a", 0.0671, 0.5821, 0.8992], ["Ag", "4a", 0.0893, 0.6094, 0.5824], ["Ag", "4a", 0.1332, 0.2797, 0.7532], ["Ag", "4a", 0.2228, 1.0092, 0.9685], ["Ag", "4a", 0.2302, 0.8819, 0.5682], ["Ag", "4a", 0.2407, 0.6365, 0.7822], ["Si", "4a", 0.1234, 0.7335, 0.2343], ["S", "4a", 0.0059, 0.7271, 0.115], ["S", "4a", 0.1141, 0.84, 0.7526], ["S", "4a", 0.1216, 0.5014, 0.3594], ["S", "4a", 0.1185, 0.2773, -0.0099], ["S", "4a", 0.128, 0.9699, 0.3566], ["S", "4a", 0.2378, 0.7302, 0.1103]], "relaxed_in": "PBEsol", "starting_structure": "a measured one from the Crystallography Open Database", "before_relaxation": {"space_group": "Pna2_1", "cell": {"a": 15.024, "b": 7.428, "c": 10.533}, "sites": [["Ag", "4a", 0.0158, 0.0078, 0], ["Ag", "4a", 0.0637, 0.2269, 0.2363], ["Ag", "4a", 0.0714, 0.5629, 0.9174], ["Ag", "4a", 0.0784, 0.5937, 0.5898], ["Ag", "4a", 0.1269, 0.2193, 0.7771], ["Ag", "4a", 0.2237, 0.9933, 0.9751], ["Ag", "4a", 0.2279, 0.8862, 0.5801], ["Ag", "4a", 0.2399, 0.6138, 0.7905], ["Si", "4a", 0.1235, 0.7294, 0.2498], ["S", "4a", 0.01, 0.7291, 0.1302], ["S", "4a", 0.114, 0.811, 0.7609], ["S", "4a", 0.1222, 0.4943, 0.3654], ["S", "4a", 0.1227, 0.2663, 0.0009], ["S", "4a", 0.1277, 0.9569, 0.3667], ["S", "4a", 0.2358, 0.7335, 0.1281]]}}, "measured": ["Measured at an unlisted temperature: a = 15.024 Å, b = 7.428 Å and c = 10.533 Å (Zeitschrift für Naturforschung B 32, 373, 1977; COD 7209375). The relaxed volume is 3.6% smaller. In the measured cell, the relaxed fractional coordinates put the farthest atom 0.48 Å from its measured place. One Ag atom's 2 nearest Ag in the measured crystal lie at a mean of 3.07 Å, and in the relaxed one the same atoms lie at a mean of 2.88 Å. Either the calculation or the measurement may be at fault, since published coordinates are often much less sure than the cell."], "notes_on_the_results": {"notes": ["Relaxed Ag₈SiS₆: space group Pna2_1, 60 atoms in the primitive cell, 18.88 Å³ per atom, 6.35 g/cm³", "Neighbours: Ag1 has 5 S (3 at 2.46 to 2.55 and 2 at 3.27 to 3.38 Å) and 3 Ag (1 at 2.91, 1 at 3.15 and 1 at 3.21 Å). Ag2 has 4 S at 2.56 to 2.69 Å and 4 Ag (2 at 2.91, 1 at 2.97 and 1 at 3.08 Å) [AgS₄ tetrahedron, angles 98 to 118°]. Ag3 has 4 S at 2.53 to 2.89 Å and 3 Ag (1 at 2.86, 1 at 2.88 and 1 at 2.97 Å) [AgS₄, with angles of 83 to 143°]. Ag4 has 3 S (1 at 2.48, 1 at 2.50 and 1 at 2.86 Å, the nearest two 148° apart) and 6 Ag at 2.89 to 3.21 Å [1 more S at 3.33 Å]. Ag5 and Ag6 have 4 S (3 at 2.45 to 2.57 and 1 at 3.03 to 3.24 Å) and 3 Ag at 2.86 to 3.15 Å [AgS₄, with angles of 85 to 132°]. Ag7 has 4 S at 2.51 to 2.75 Å and 3 Ag (1 at 2.87, 1 at 2.89 and 1 at 3.01 Å) [AgS₄, with angles of 90 to 143°]. Ag8 has 2 S at 2.42 and 2.43 Å (167° apart) and 5 Ag at 2.87 to 3.08 Å. Si has 4 S (1 at 2.13, 2 at 2.14 and 1 at 2.15 Å) [SiS₄ tetrahedron, angles 106 to 113°]. S1 and S5 have 1 Si at 2.14 to 2.15 Å and 4 Ag at 2.43 to 2.86 Å. S2 has 9 Ag (5 at 2.42 to 2.69 and 4 at 3.03 to 3.38 Å). S3 has 1 Si at 2.14 Å and 4 Ag (3 at 2.50 to 2.57 and 1 at 2.89 Å). S4 has 6 Ag at 2.46 to 2.58 Å. S6 has 1 Si at 2.13 Å and 3 Ag (1 at 2.45, 1 at 2.53 and 1 at 2.63 Å). The shortest Ag–Si distance is 3.61 Å.", "DFT ends in this structure both from the starting structure and from a learned potential's guess.", "Formation energy: −0.204 eV per atom, from fcc Ag (space group Fm-3m), Si (space group Fd-3m) and orthorhombic S₈ (space group Fddd).", "Magnetism: no moments survive from a start with parallel spins.", "Band gap (PBEsol): 0.68 eV, direct, at Γ."]}, "run_times": {"this_calculation": ["The learned potential PET-MAD, first guess at the structure, which DFT may not use (60 atoms): 17 s on 4 vCPUs (Intel Xeon).", "VASP, PBEsol single point, 5 runs (60 atoms): from 16 min (4 k-points, spin-polarised, light settings) to 44 min (16 k-points) on 32 vCPUs, summing to 2.4 h.", "The learned potential PET-OMat, finite-difference Hessian to precondition DFT's relaxation, 2 runs (60 atoms): 23 to 32 s each on 4 vCPUs (AMD EPYC).", "VASP, PBEsol relaxation, 2 runs (60 atoms): 72 min (12 k-points, 6 steps) and 1.7 h (4 k-points, 14 steps) on 32 vCPUs.", "VASP, PBEsol single point with band energies (60 atoms, 16 k-points, bands at 81 k-points): 1.9 h on 32 vCPUs (AMD EPYC).", "Together these used 232 vCPU-hours."]}}